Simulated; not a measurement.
{"material": "amorphous La₀.₈Sc₀.₂O₁.₅ on GaN", "family": "amorphous insulators on GaN and silicon carbide", "design": {"channel": "GaN", "host": "La", "guest": "Sc", "share": 0.2, "nitrogen": 0}, "what": "one periodic stack of amorphous La₀.₈Sc₀.₂O₁.₅ and GaN(0001), with two interfaces", "formula": "Ga120La32Sc8H18N120O69", "method": "Quenched from the melt with the learned potential PET-MAD, and partly relaxed in r²SCAN with the channel's inner planes held. The barriers use this stack's line-up, HSE06 edges for the channel, and dielectric-dependent PBE0 edges for the vibrating glass. The channel is two mirrored halves, whose backs are capped with hydrogen and face each other across a gap.", "check_against_measurements": {"summary": "Barriers for holes were compared with 18 photoemission values from three groups, mostly of simple oxides on GaN. A change of insulator within one group's values was 0.63 eV off, against 1.03 eV for predicting no change, but among the metal oxides alone it was hardly better than predicting no change. Barriers for electrons failed the same check (1.6 eV off, no better than no change), and oxynitrides, the interface's own dipole and the other properties are unchecked.", "properties": {"barrier for holes": {"bar": "missed, with an error in a change of 0.63 eV, where 0.5 was allowed and predicting no change gives 1.03", "least_change_taken_as_resolved": "0.65 eV"}}, "failed": {"barrier for electrons": "an error in a change of 1.63 eV, against a bar of 0.50 and 1.60 for predicting no change"}}, "known_limit": "Against 12 measured cases on GaN and SiC, ten of this method's conduction edges were within about 0.8 eV, as often high as low. MgO's was about 3 eV too low, and that of an oxide of Al and Ti 1.5 eV too high. So a change in the barrier for electrons between insulators was no better than predicting none.", "caveats": ["By our own rule, a cell is partly crystallised if its cations' strongest Bragg peak is over half a perfect crystal's. Glassy ones have 0.15 to 0.4 of it, and some lie between.", "The hybrid's gaps of these glasses can miss those of real films by about 2 eV either way. Silica's is 9.9 eV against a measured 8.9 (Afanas'ev and Stesmans, 2000), and MgO's barriers on GaN are 2.3 eV for holes and 0.1 for electrons, against a measured 1.2 and 2.8 (Supardan and colleagues, 2019)."], "against_photoemission": "This very pair wasn't compared. In the check's La₂O₃ on GaN, the barrier for holes is 0.97 eV below one group's measured value. This design may miss by another amount.", "quench_ps": 13.8, "partly_crystallised": false, "strongest_bragg_peak_of_the_cations": 0.391, "barriers_ev": {"electrons": 1.973, "holes": 0.198}, "r2scan_gap_at_one_k_point_ev": 2.156, "largest_force_left_ev_angstrom": 0.267, "structure_from_learned_potential": {"lattice_angstrom": [[9.567, 5.524, 0.0], [-9.567, 5.524, 0.0], [0.0, 0.0, 47.557]], "sites_fractional": [["Ga", 0.0055, 0.4985, 0.5905], ["Ga", 0.1677, 0.8379, 0.5931], ["Ga", 0.0052, 0.0015, 0.5913], ["Ga", 0.1713, 0.3347, 0.5913], ["Ga", 0.336, 0.6639, 0.5783], ["Ga", 0.3374, 0.1707, 0.5923], ["Ga", 0.503, 0.5126, 0.5911], ["Ga", 0.6699, 0.8321, 0.5811], ["Ga", 0.4923, 0.9919, 0.59], ["Ga", 0.6668, 0.3327, 0.5917], ["Ga", 0.8353, 0.6659, 0.5908], ["Ga", 0.8327, 0.1639, 0.5893], ["N", 0.1706, 0.6714, 0.5767], ["N", 0.3319, 0.0013, 0.5772], ["N", 0.1698, 0.1677, 0.5772], ["N", 0.3334, 0.4964, 0.5744], ["N", 0.5034, 0.8329, 0.574], ["N", 0.5029, 0.3411, 0.5783], ["N", 0.6715, 0.667, 0.5749], ["N", 0.8374, 0.9994, 0.5758], ["N", 0.6624, 0.1617, 0.5773], ["N", 0.8373, 0.4987, 0.5775], ["N", 0.0022, 0.8331, 0.5775], ["N", 0.0015, 0.3308, 0.5769], ["Ga", 0.1632, 0.6677, 0.5346], ["Ga", 0.3321, 0.0004, 0.5361], ["Ga", 0.1677, 0.1666, 0.5362], ["Ga", 0.3331, 0.4956, 0.5336], ["Ga", 0.5015, 0.8362, 0.5325], ["Ga", 0.5001, 0.3335, 0.5366], ["Ga", 0.6673, 0.664, 0.5341], ["Ga", 0.8368, 0.0024, 0.5343], ["Ga", 0.6662, 0.1668, 0.5359], ["Ga", 0.8332, 0.4993, 0.5361], ["Ga", 0.0003, 0.8335, 0.5362], ["Ga", 0.0009, 0.3334, 0.5357], ["N", 0.0, 0.5, 0.5219], ["N", 0.1667, 0.8333, 0.5219], ["N", 0.0, 0.0, 0.5219], ["N", 0.1667, 0.3333, 0.5219], ["N", 0.3333, 0.6667, 0.5219], ["N", 0.3333, 0.1667, 0.5219], ["N", 0.5, 0.5, 0.5219], ["N", 0.6667, 0.8333, 0.5219], ["N", 0.5, 0.0, 0.5219], ["N", 0.6667, 0.3333, 0.5219], ["N", 0.8333, 0.6667, 0.5219], ["N", 0.8333, 0.1667, 0.5219], ["Ga", 0.0, 0.5, 0.4808], ["Ga", 0.1667, 0.8333, 0.4808], ["Ga", 0.0, 0.0, 0.4808], ["Ga", 0.1667, 0.3333, 0.4808], ["Ga", 0.3333, 0.6667, 0.4808], ["Ga", 0.3333, 0.1667, 0.4808], ["Ga", 0.5, 0.5, 0.4808], ["Ga", 0.6667, 0.8333, 0.4808], ["Ga", 0.5, 0.0, 0.4808], ["Ga", 0.6667, 0.3333, 0.4808], ["Ga", 0.8333, 0.6667, 0.4808], ["Ga", 0.8333, 0.1667, 0.4808], ["N", 0.1667, 0.6667, 0.4673], ["N", 0.3333, 1.0, 0.4673], ["N", 0.1667, 0.1667, 0.4673], ["N", 0.3333, 0.5, 0.4673], ["N", 0.5, 0.8333, 0.4673], ["N", 0.5, 0.3333, 0.4673], ["N", 0.6667, 0.6667, 0.4673], ["N", 0.8333, 1.0, 0.4673], ["N", 0.6667, 0.1667, 0.4673], ["N", 0.8333, 0.5, 0.4673], ["N", 0.0, 0.8333, 0.4673], ["N", 1.0, 0.3333, 0.4673], ["Ga", 0.1667, 0.6667, 0.4261], ["Ga", 0.3333, 1.0, 0.4261], ["Ga", 0.1667, 0.1667, 0.4261], ["Ga", 0.3333, 0.5, 0.4261], ["Ga", 0.5, 0.8333, 0.4261], ["Ga", 0.5, 0.3333, 0.4261], ["Ga", 0.6667, 0.6667, 0.4261], ["Ga", 0.8333, 1.0, 0.4261], ["Ga", 0.6667, 0.1667, 0.4261], ["Ga", 0.8333, 0.5, 0.4261], ["Ga", 0.0, 0.8333, 0.4261], ["Ga", 1.0, 0.3333, 0.4261], ["N", 0.0, 0.5, 0.4127], ["N", 0.1667, 0.8333, 0.4127], ["N", 0.0, 0.0, 0.4127], ["N", 0.1667, 0.3333, 0.4127], ["N", 0.3333, 0.6667, 0.4127], ["N", 0.3333, 0.1667, 0.4127], ["N", 0.5, 0.5, 0.4127], ["N", 0.6667, 0.8333, 0.4127], ["N", 0.5, 0.0, 0.4127], ["N", 0.6667, 0.3333, 0.4127], ["N", 0.8333, 0.6667, 0.4127], ["N", 0.8333, 0.1667, 0.4127], ["Ga", 0.0, 0.5, 0.3715], ["Ga", 0.1667, 0.8333, 0.3715], ["Ga", 0.0, 0.0, 0.3715], ["Ga", 0.1667, 0.3333, 0.3715], ["Ga", 0.3333, 0.6667, 0.3715], ["Ga", 0.3333, 0.1667, 0.3715], ["Ga", 0.5, 0.5, 0.3715], ["Ga", 0.6667, 0.8333, 0.3715], ["Ga", 0.5, 0.0, 0.3715], ["Ga", 0.6667, 0.3333, 0.3715], ["Ga", 0.8333, 0.6667, 0.3715], ["Ga", 0.8333, 0.1667, 0.3715], ["N", 0.1667, 0.6667, 0.3581], ["N", 0.3333, 1.0, 0.3581], ["N", 0.1667, 0.1667, 0.3581], ["N", 0.3333, 0.5, 0.3581], ["N", 0.5, 0.8333, 0.3581], ["N", 0.5, 0.3333, 0.3581], ["N", 0.6667, 0.6667, 0.3581], ["N", 0.8333, 1.0, 0.3581], ["N", 0.6667, 0.1667, 0.3581], ["N", 0.8333, 0.5, 0.3581], ["N", 0.0, 0.8333, 0.3581], ["N", 1.0, 0.3333, 0.3581], ["H", 0.3333, 1.0, 0.3366], ["H", 0.1667, 0.1667, 0.3366], ["H", 0.3333, 0.5, 0.3366], ["H", 0.5, 0.8333, 0.3366], ["H", 0.6667, 0.6667, 0.3366], ["H", 0.6667, 0.1667, 0.3366], ["H", 0.8333, 0.5, 0.3366], ["H", 0.0, 0.8333, 0.3366], ["H", 1.0, 0.3333, 0.3366], ["Ga", 0.0042, 0.4974, 0.9973], ["Ga", 0.1642, 0.83, 0.9993], ["Ga", 0.0, 0.997, 0.0089], ["Ga", 0.1652, 0.3271, 0.9989], ["Ga", 0.3339, 0.6672, 0.0008], ["Ga", 0.3311, 0.1589, 0.0007], ["Ga", 0.496, 0.4956, 0.009], ["Ga", 0.661, 0.8276, 0.9992], ["Ga", 0.4994, 0.9995, 0.9994], ["Ga", 0.6678, 0.3369, 0.9979], ["Ga", 0.8335, 0.6647, 0.9993], ["Ga", 0.8341, 0.1674, 0.9981], ["N", 0.1658, 0.6648, 0.0132], ["N", 0.3322, 0.9941, 0.014], ["N", 0.1673, 0.1645, 0.0147], ["N", 0.3288, 0.4959, 0.0142], ["N", 0.5014, 0.8348, 0.0138], ["N", 0.4975, 0.3284, 0.0138], ["N", 0.6654, 0.6637, 0.0138], ["N", 0.8306, 0.9966, 0.0126], ["N", 0.6668, 0.1676, 0.0121], ["N", 0.8369, 0.4997, 0.0123], ["N", 0.9983, 0.8292, 0.0145], ["N", 0.001, 0.3302, 0.0125], ["Ga", 0.1657, 0.666, 0.0542], ["Ga", 0.3333, 0.9982, 0.0547], ["Ga", 0.1689, 0.1689, 0.0559], ["Ga", 0.3305, 0.4997, 0.0557], ["Ga", 0.4999, 0.8341, 0.0546], ["Ga", 0.5006, 0.3306, 0.0556], ["Ga", 0.669, 0.6686, 0.0555], ["Ga", 0.8309, 0.0003, 0.0551], ["Ga", 0.6666, 0.1668, 0.0537], ["Ga", 0.8344, 0.4994, 0.0537], ["Ga", 0.0004, 0.8306, 0.0558], ["Ga", 0.9998, 0.3335, 0.0538], ["N", 0.0, 0.5, 0.0681], ["N", 0.1667, 0.8333, 0.0681], ["N", 0.0, 0.0, 0.0681], ["N", 0.1667, 0.3333, 0.0681], ["N", 0.3333, 0.6667, 0.0681], ["N", 0.3333, 0.1667, 0.0681], ["N", 0.5, 0.5, 0.0681], ["N", 0.6667, 0.8333, 0.0681], ["N", 0.5, 0.0, 0.0681], ["N", 0.6667, 0.3333, 0.0681], ["N", 0.8333, 0.6667, 0.0681], ["N", 0.8333, 0.1667, 0.0681], ["Ga", 0.0, 0.5, 0.1092], ["Ga", 0.1667, 0.8333, 0.1092], ["Ga", 0.0, 0.0, 0.1092], ["Ga", 0.1667, 0.3333, 0.1092], ["Ga", 0.3333, 0.6667, 0.1092], ["Ga", 0.3333, 0.1667, 0.1092], ["Ga", 0.5, 0.5, 0.1092], ["Ga", 0.6667, 0.8333, 0.1092], ["Ga", 0.5, 0.0, 0.1092], ["Ga", 0.6667, 0.3333, 0.1092], ["Ga", 0.8333, 0.6667, 0.1092], ["Ga", 0.8333, 0.1667, 0.1092], ["N", 0.1667, 0.6667, 0.1227], ["N", 0.3333, 1.0, 0.1227], ["N", 0.1667, 0.1667, 0.1227], ["N", 0.3333, 0.5, 0.1227], ["N", 0.5, 0.8333, 0.1227], ["N", 0.5, 0.3333, 0.1227], ["N", 0.6667, 0.6667, 0.1227], ["N", 0.8333, 1.0, 0.1227], ["N", 0.6667, 0.1667, 0.1227], ["N", 0.8333, 0.5, 0.1227], ["N", 0.0, 0.8333, 0.1227], ["N", 1.0, 0.3333, 0.1227], ["Ga", 0.1667, 0.6667, 0.1638], ["Ga", 0.3333, 1.0, 0.1638], ["Ga", 0.1667, 0.1667, 0.1638], ["Ga", 0.3333, 0.5, 0.1638], ["Ga", 0.5, 0.8333, 0.1638], ["Ga", 0.5, 0.3333, 0.1638], ["Ga", 0.6667, 0.6667, 0.1638], ["Ga", 0.8333, 1.0, 0.1638], ["Ga", 0.6667, 0.1667, 0.1638], ["Ga", 0.8333, 0.5, 0.1638], ["Ga", 0.0, 0.8333, 0.1638], ["Ga", 1.0, 0.3333, 0.1638], ["N", 0.0, 0.5, 0.1773], ["N", 0.1667, 0.8333, 0.1773], ["N", 0.0, 0.0, 0.1773], ["N", 0.1667, 0.3333, 0.1773], ["N", 0.3333, 0.6667, 0.1773], ["N", 0.3333, 0.1667, 0.1773], ["N", 0.5, 0.5, 0.1773], ["N", 0.6667, 0.8333, 0.1773], ["N", 0.5, 0.0, 0.1773], ["N", 0.6667, 0.3333, 0.1773], ["N", 0.8333, 0.6667, 0.1773], ["N", 0.8333, 0.1667, 0.1773], ["Ga", 0.0, 0.5, 0.2184], ["Ga", 0.1667, 0.8333, 0.2184], ["Ga", 0.0, 0.0, 0.2184], ["Ga", 0.1667, 0.3333, 0.2184], ["Ga", 0.3333, 0.6667, 0.2184], ["Ga", 0.3333, 0.1667, 0.2184], ["Ga", 0.5, 0.5, 0.2184], ["Ga", 0.6667, 0.8333, 0.2184], ["Ga", 0.5, 0.0, 0.2184], ["Ga", 0.6667, 0.3333, 0.2184], ["Ga", 0.8333, 0.6667, 0.2184], ["Ga", 0.8333, 0.1667, 0.2184], ["N", 0.1667, 0.6667, 0.2319], ["N", 0.3333, 1.0, 0.2319], ["N", 0.1667, 0.1667, 0.2319], ["N", 0.3333, 0.5, 0.2319], ["N", 0.5, 0.8333, 0.2319], ["N", 0.5, 0.3333, 0.2319], ["N", 0.6667, 0.6667, 0.2319], ["N", 0.8333, 1.0, 0.2319], ["N", 0.6667, 0.1667, 0.2319], ["N", 0.8333, 0.5, 0.2319], ["N", 0.0, 0.8333, 0.2319], ["N", 1.0, 0.3333, 0.2319], ["H", 0.3333, 1.0, 0.2534], ["H", 0.1667, 0.1667, 0.2534], ["H", 0.3333, 0.5, 0.2534], ["H", 0.5, 0.8333, 0.2534], ["H", 0.6667, 0.6667, 0.2534], ["H", 0.6667, 0.1667, 0.2534], ["H", 0.8333, 0.5, 0.2534], ["H", 0.0, 0.8333, 0.2534], ["H", 1.0, 0.3333, 0.2534], ["O", 0.4547, 0.0874, 0.794], ["O", 0.0275, 0.5001, 0.9589], ["La", 0.1646, 0.3372, 0.7973], ["La", 0.1029, 0.4401, 0.7297], ["O", 0.3845, 0.1669, 0.85], ["La", 0.2071, 0.7073, 0.8702], ["O", 0.6697, 0.3885, 0.8181], ["Sc", 0.0727, 0.8419, 0.7867], ["O", 0.8688, 0.712, 0.8034], ["O", 0.6616, 0.2372, 0.882], ["O", 0.6368, 0.9002, 0.6727], ["La", 0.0006, 0.0355, 0.7339], ["O", 0.1719, 0.8256, 0.6321], ["O", 0.5024, 0.5771, 0.6266], ["O", 0.7377, 0.2758, 0.7703], ["O", 0.186, 0.3122, 0.9611], ["O", 0.6369, 0.5274, 0.7634], ["O", 0.1975, 0.357, 0.629], ["O", 0.4679, 0.673, 0.91], ["La", 0.706, 0.0417, 0.7679], ["O", 0.7316, 0.0569, 0.8495], ["O", 0.7659, 0.7824, 0.9075], ["O", 0.6006, 0.5787, 0.8583], ["O", 0.4282, 0.8371, 0.8511], ["O", 0.8317, 0.6844, 0.9614], ["La", 0.1914, 0.0246, 0.6637], ["O", 0.8557, 0.2887, 0.6771], ["La", 0.7293, 0.2785, 0.7192], ["La", 0.5327, 0.07, 0.8432], ["La", 0.6786, 0.1951, 0.9329], ["O", 0.8297, 0.1541, 0.9596], ["O", 0.0774, 0.4898, 0.8945], ["O", 0.3297, 0.1003, 0.9085], ["La", 0.8977, 0.4737, 0.797], ["O", 0.045, 0.5157, 0.6285], ["O", 0.8576, 0.1585, 0.7334], ["O", 0.0028, 0.0042, 0.6299], ["La", 0.8113, 0.8377, 0.6575], ["La", 0.7415, 0.6048, 0.7187], ["O", 0.2521, 0.9735, 0.711], ["O", 0.1387, 0.1591, 0.8299], ["Sc", 0.3546, 0.0153, 0.7507], ["La", 0.8972, 0.0359, 0.8257], ["O", 0.9198, 0.7242, 0.6845], ["La", 0.387, 0.3637, 0.7317], ["La", 0.9725, 0.6389, 0.9317], ["O", 0.2056, 0.7983, 0.7644], ["O", 0.8904, 0.8941, 0.8582], ["La", 0.8599, 0.9796, 0.9342], ["Sc", 0.2846, 0.1158, 0.8109], ["La", 0.8498, 0.6685, 0.8603], ["Sc", 0.2589, 0.2145, 0.9335], ["Sc", 0.5672, 0.2922, 0.7819], ["Sc", 0.4907, 0.823, 0.9367], ["La", 0.8954, 0.3319, 0.8649], ["La", 0.47, 0.3984, 0.6566], ["La", 0.5093, 0.7592, 0.711], ["O", 0.5264, 0.5605, 0.6979], ["La", 0.3538, 0.7105, 0.7823], ["O", 0.3479, 0.1741, 0.6311], ["La", 0.8608, 0.5054, 0.6556], ["O", 0.0609, 0.7822, 0.888], ["O", 0.6633, 0.9772, 0.9131], ["O", 0.7195, 0.812, 0.7324], ["O", 0.2246, 0.6498, 0.6895], ["O", 0.9871, 0.0259, 0.6843], ["O", 0.466, 0.928, 0.6264], ["O", 0.4919, 0.2219, 0.7406], ["O", 0.4898, 0.9961, 0.9593], ["O", 0.1396, 0.8291, 0.961], ["O", 0.3114, 0.8075, 0.9159], ["La", 0.2694, 0.6899, 0.6436], ["O", 0.2833, 0.2643, 0.6867], ["O", 0.6525, 0.8137, 0.9608], ["O", 0.8843, 0.9834, 0.7778], ["O", 0.3343, 0.5411, 0.8133], ["O", 0.6638, 0.4059, 0.6879], ["O", 0.7576, 0.5185, 0.9028], ["O", 0.1917, 0.0373, 0.7709], ["O", 0.9149, 0.4995, 0.7268], ["O", 0.9488, 0.7922, 0.7481], ["O", 0.3139, 0.1274, 0.9634], ["Sc", 0.7688, 0.767, 0.7727], ["O", 0.4012, 0.3929, 0.9166], ["La", 0.6202, 0.8133, 0.8742], ["La", 0.6415, 0.0989, 0.6533], ["O", 0.9487, 0.2915, 0.8196], ["O", 0.4927, 0.928, 0.7447], ["O", 0.3876, 0.3155, 0.791], ["O", 0.8245, 0.1303, 0.6272], ["La", 0.5441, 0.5386, 0.8116], ["La", 0.5252, 0.3486, 0.8808], ["La", 0.0976, 0.7427, 0.7177], ["O", 0.0787, 0.1156, 0.9107], ["O", 0.6074, 0.7764, 0.7923], ["O", 0.356, 0.6629, 0.9632], ["O", 0.671, 0.3238, 0.6301], ["O", 0.8135, 0.6602, 0.6288], ["La", 0.2238, 0.4975, 0.9309], ["O", 0.3462, 0.5784, 0.7431], ["Sc", 0.3074, 0.9618, 0.9388], ["O", 0.66, 0.3517, 0.96], ["La", 0.0204, 0.2281, 0.6578], ["La", 0.1469, 0.0204, 0.8731], ["La", 0.6242, 0.5965, 0.9337], ["O", 0.9742, 0.548, 0.8439], ["O", 0.1554, 0.2773, 0.7464], ["O", 0.1666, 0.9097, 0.8246], ["O", 0.1051, 0.4985, 0.7747]]}, "structure_after_r2scan": {"lattice_angstrom": [[9.567, 5.524, 0.0], [-9.567, 5.524, 0.0], [0.0, 0.0, 47.557]], "sites_fractional": [["Ga", 0.0065, 0.5009, 0.5924], ["Ga", 0.1684, 0.8412, 0.5931], ["Ga", 0.0049, 0.0019, 0.5916], ["Ga", 0.1733, 0.3363, 0.5917], ["Ga", 0.3371, 0.6645, 0.5809], ["Ga", 0.3388, 0.1736, 0.5936], ["Ga", 0.5052, 0.5163, 0.5913], ["Ga", 0.6684, 0.8317, 0.5825], ["Ga", 0.4944, 0.997, 0.5902], ["Ga", 0.6709, 0.3355, 0.5921], ["Ga", 0.8358, 0.6683, 0.5914], ["Ga", 0.8322, 0.1642, 0.5908], ["N", 0.1718, 0.6729, 0.5774], ["N", 0.333, 0.0049, 0.5773], ["N", 0.1708, 0.1688, 0.5775], ["N", 0.3346, 0.4982, 0.5744], ["N", 0.5028, 0.8347, 0.5746], ["N", 0.505, 0.3433, 0.5789], ["N", 0.6728, 0.6688, 0.5746], ["N", 0.8363, 0.0002, 0.5763], ["N", 0.6648, 0.1641, 0.5772], ["N", 0.84, 0.5021, 0.5777], ["N", 0.0026, 0.8344, 0.5773], ["N", 0.0017, 0.3323, 0.5779], ["Ga", 0.164, 0.6677, 0.5354], ["Ga", 0.3322, 0.0011, 0.5364], ["Ga", 0.168, 0.167, 0.5366], ["Ga", 0.3332, 0.4966, 0.5341], ["Ga", 0.501, 0.8357, 0.5333], ["Ga", 0.5004, 0.334, 0.5371], ["Ga", 0.6676, 0.6646, 0.5343], ["Ga", 0.8364, 0.0023, 0.535], ["Ga", 0.6666, 0.1671, 0.5362], ["Ga", 0.8339, 0.4999, 0.5366], ["Ga", 0.0002, 0.8335, 0.5364], ["Ga", 0.0007, 0.3336, 0.5365], ["N", 0.0, 0.5, 0.5219], ["N", 0.1667, 0.8333, 0.5219], ["N", 0.0, 0.0, 0.5219], ["N", 0.1667, 0.3333, 0.5219], ["N", 0.3333, 0.6667, 0.5219], ["N", 0.3333, 0.1667, 0.5219], ["N", 0.5, 0.5, 0.5219], ["N", 0.6667, 0.8333, 0.5219], ["N", 0.5, 0.0, 0.5219], ["N", 0.6667, 0.3333, 0.5219], ["N", 0.8333, 0.6667, 0.5219], ["N", 0.8333, 0.1667, 0.5219], ["Ga", 0.0, 0.5, 0.4808], ["Ga", 0.1667, 0.8333, 0.4808], ["Ga", 0.0, 0.0, 0.4808], ["Ga", 0.1667, 0.3333, 0.4808], ["Ga", 0.3333, 0.6667, 0.4808], ["Ga", 0.3333, 0.1667, 0.4808], ["Ga", 0.5, 0.5, 0.4808], ["Ga", 0.6667, 0.8333, 0.4808], ["Ga", 0.5, 0.0, 0.4808], ["Ga", 0.6667, 0.3333, 0.4808], ["Ga", 0.8333, 0.6667, 0.4808], ["Ga", 0.8333, 0.1667, 0.4808], ["N", 0.1667, 0.6667, 0.4673], ["N", 0.3333, 1.0, 0.4673], ["N", 0.1667, 0.1667, 0.4673], ["N", 0.3333, 0.5, 0.4673], ["N", 0.5, 0.8333, 0.4673], ["N", 0.5, 0.3333, 0.4673], ["N", 0.6667, 0.6667, 0.4673], ["N", 0.8333, 1.0, 0.4673], ["N", 0.6667, 0.1667, 0.4673], ["N", 0.8333, 0.5, 0.4673], ["N", 0.0, 0.8333, 0.4673], ["N", 1.0, 0.3333, 0.4673], ["Ga", 0.1667, 0.6667, 0.4261], ["Ga", 0.3333, 1.0, 0.4261], ["Ga", 0.1667, 0.1667, 0.4261], ["Ga", 0.3333, 0.5, 0.4261], ["Ga", 0.5, 0.8333, 0.4261], ["Ga", 0.5, 0.3333, 0.4261], ["Ga", 0.6667, 0.6667, 0.4261], ["Ga", 0.8333, 1.0, 0.4261], ["Ga", 0.6667, 0.1667, 0.4261], ["Ga", 0.8333, 0.5, 0.4261], ["Ga", 0.0, 0.8333, 0.4261], ["Ga", 1.0, 0.3333, 0.4261], ["N", 0.0, 0.5, 0.4127], ["N", 0.1667, 0.8333, 0.4127], ["N", 0.0, 0.0, 0.4127], ["N", 0.1667, 0.3333, 0.4127], ["N", 0.3333, 0.6667, 0.4127], ["N", 0.3333, 0.1667, 0.4127], ["N", 0.5, 0.5, 0.4127], ["N", 0.6667, 0.8333, 0.4127], ["N", 0.5, 0.0, 0.4127], ["N", 0.6667, 0.3333, 0.4127], ["N", 0.8333, 0.6667, 0.4127], ["N", 0.8333, 0.1667, 0.4127], ["Ga", 0.0, 0.5, 0.3715], ["Ga", 0.1667, 0.8333, 0.3715], ["Ga", 0.0, 0.0, 0.3715], ["Ga", 0.1667, 0.3333, 0.3715], ["Ga", 0.3333, 0.6667, 0.3715], ["Ga", 0.3333, 0.1667, 0.3715], ["Ga", 0.5, 0.5, 0.3715], ["Ga", 0.6667, 0.8333, 0.3715], ["Ga", 0.5, 0.0, 0.3715], ["Ga", 0.6667, 0.3333, 0.3715], ["Ga", 0.8333, 0.6667, 0.3715], ["Ga", 0.8333, 0.1667, 0.3715], ["N", 0.1667, 0.6667, 0.3581], ["N", 0.3333, 1.0, 0.3581], ["N", 0.1667, 0.1667, 0.3581], ["N", 0.3333, 0.5, 0.3581], ["N", 0.5, 0.8333, 0.3581], ["N", 0.5, 0.3333, 0.3581], ["N", 0.6667, 0.6667, 0.3581], ["N", 0.8333, 1.0, 0.3581], ["N", 0.6667, 0.1667, 0.3581], ["N", 0.8333, 0.5, 0.3581], ["N", 0.0, 0.8333, 0.3581], ["N", 1.0, 0.3333, 0.3581], ["H", 0.3333, 1.0, 0.3366], ["H", 0.1667, 0.1667, 0.3366], ["H", 0.3333, 0.5, 0.3366], ["H", 0.5, 0.8333, 0.3366], ["H", 0.6667, 0.6667, 0.3366], ["H", 0.6667, 0.1667, 0.3366], ["H", 0.8333, 0.5, 0.3366], ["H", 0.0, 0.8333, 0.3366], ["H", 1.0, 0.3333, 0.3366], ["Ga", 0.003, 0.4997, 0.9968], ["Ga", 0.1609, 0.8308, 0.9993], ["Ga", 0.9984, 0.9985, 0.0074], ["Ga", 0.1661, 0.3323, 0.9987], ["Ga", 0.3325, 0.6677, 0.0003], ["Ga", 0.3285, 0.1598, 0.0007], ["Ga", 0.4938, 0.4968, 0.0082], ["Ga", 0.6607, 0.8322, 0.9977], ["Ga", 0.4951, 0.0004, 0.9986], ["Ga", 0.6665, 0.3382, 0.9974], ["Ga", 0.8307, 0.6651, 0.9988], ["Ga", 0.8311, 0.1688, 0.9959], ["N", 0.1652, 0.6665, 0.0131], ["N", 0.3292, 0.9949, 0.0141], ["N", 0.1649, 0.1665, 0.0144], ["N", 0.3283, 0.4989, 0.0149], ["N", 0.5, 0.8367, 0.0132], ["N", 0.496, 0.3298, 0.0137], ["N", 0.663, 0.6665, 0.0133], ["N", 0.8297, 0.9995, 0.012], ["N", 0.6644, 0.1681, 0.0116], ["N", 0.8354, 0.5009, 0.0124], ["N", 0.9948, 0.8302, 0.0145], ["N", 0.9983, 0.3308, 0.0119], ["Ga", 0.1658, 0.6662, 0.0538], ["Ga", 0.3331, 0.9982, 0.0544], ["Ga", 0.1681, 0.1687, 0.0553], ["Ga", 0.3306, 0.5001, 0.0556], ["Ga", 0.4998, 0.8344, 0.0539], ["Ga", 0.5005, 0.3309, 0.0551], ["Ga", 0.6686, 0.669, 0.0548], ["Ga", 0.8307, 0.0007, 0.0543], ["Ga", 0.6663, 0.1667, 0.053], ["Ga", 0.8343, 0.4996, 0.0533], ["Ga", 0.9999, 0.8312, 0.0553], ["Ga", 0.999, 0.3332, 0.0531], ["N", 0.0, 0.5, 0.0681], ["N", 0.1667, 0.8333, 0.0681], ["N", 0.0, 0.0, 0.0681], ["N", 0.1667, 0.3333, 0.0681], ["N", 0.3333, 0.6667, 0.0681], ["N", 0.3333, 0.1667, 0.0681], ["N", 0.5, 0.5, 0.0681], ["N", 0.6667, 0.8333, 0.0681], ["N", 0.5, 0.0, 0.0681], ["N", 0.6667, 0.3333, 0.0681], ["N", 0.8333, 0.6667, 0.0681], ["N", 0.8333, 0.1667, 0.0681], ["Ga", 0.0, 0.5, 0.1092], ["Ga", 0.1667, 0.8333, 0.1092], ["Ga", 0.0, 0.0, 0.1092], ["Ga", 0.1667, 0.3333, 0.1092], ["Ga", 0.3333, 0.6667, 0.1092], ["Ga", 0.3333, 0.1667, 0.1092], ["Ga", 0.5, 0.5, 0.1092], ["Ga", 0.6667, 0.8333, 0.1092], ["Ga", 0.5, 0.0, 0.1092], ["Ga", 0.6667, 0.3333, 0.1092], ["Ga", 0.8333, 0.6667, 0.1092], ["Ga", 0.8333, 0.1667, 0.1092], ["N", 0.1667, 0.6667, 0.1227], ["N", 0.3333, 1.0, 0.1227], ["N", 0.1667, 0.1667, 0.1227], ["N", 0.3333, 0.5, 0.1227], ["N", 0.5, 0.8333, 0.1227], ["N", 0.5, 0.3333, 0.1227], ["N", 0.6667, 0.6667, 0.1227], ["N", 0.8333, 1.0, 0.1227], ["N", 0.6667, 0.1667, 0.1227], ["N", 0.8333, 0.5, 0.1227], ["N", 0.0, 0.8333, 0.1227], ["N", 1.0, 0.3333, 0.1227], ["Ga", 0.1667, 0.6667, 0.1638], ["Ga", 0.3333, 1.0, 0.1638], ["Ga", 0.1667, 0.1667, 0.1638], ["Ga", 0.3333, 0.5, 0.1638], ["Ga", 0.5, 0.8333, 0.1638], ["Ga", 0.5, 0.3333, 0.1638], ["Ga", 0.6667, 0.6667, 0.1638], ["Ga", 0.8333, 1.0, 0.1638], ["Ga", 0.6667, 0.1667, 0.1638], ["Ga", 0.8333, 0.5, 0.1638], ["Ga", 0.0, 0.8333, 0.1638], ["Ga", 1.0, 0.3333, 0.1638], ["N", 0.0, 0.5, 0.1773], ["N", 0.1667, 0.8333, 0.1773], ["N", 0.0, 0.0, 0.1773], ["N", 0.1667, 0.3333, 0.1773], ["N", 0.3333, 0.6667, 0.1773], ["N", 0.3333, 0.1667, 0.1773], ["N", 0.5, 0.5, 0.1773], ["N", 0.6667, 0.8333, 0.1773], ["N", 0.5, 0.0, 0.1773], ["N", 0.6667, 0.3333, 0.1773], ["N", 0.8333, 0.6667, 0.1773], ["N", 0.8333, 0.1667, 0.1773], ["Ga", 0.0, 0.5, 0.2184], ["Ga", 0.1667, 0.8333, 0.2184], ["Ga", 0.0, 0.0, 0.2184], ["Ga", 0.1667, 0.3333, 0.2184], ["Ga", 0.3333, 0.6667, 0.2184], ["Ga", 0.3333, 0.1667, 0.2184], ["Ga", 0.5, 0.5, 0.2184], ["Ga", 0.6667, 0.8333, 0.2184], ["Ga", 0.5, 0.0, 0.2184], ["Ga", 0.6667, 0.3333, 0.2184], ["Ga", 0.8333, 0.6667, 0.2184], ["Ga", 0.8333, 0.1667, 0.2184], ["N", 0.1667, 0.6667, 0.2319], ["N", 0.3333, 1.0, 0.2319], ["N", 0.1667, 0.1667, 0.2319], ["N", 0.3333, 0.5, 0.2319], ["N", 0.5, 0.8333, 0.2319], ["N", 0.5, 0.3333, 0.2319], ["N", 0.6667, 0.6667, 0.2319], ["N", 0.8333, 1.0, 0.2319], ["N", 0.6667, 0.1667, 0.2319], ["N", 0.8333, 0.5, 0.2319], ["N", 0.0, 0.8333, 0.2319], ["N", 1.0, 0.3333, 0.2319], ["H", 0.3333, 1.0, 0.2534], ["H", 0.1667, 0.1667, 0.2534], ["H", 0.3333, 0.5, 0.2534], ["H", 0.5, 0.8333, 0.2534], ["H", 0.6667, 0.6667, 0.2534], ["H", 0.6667, 0.1667, 0.2534], ["H", 0.8333, 0.5, 0.2534], ["H", 0.0, 0.8333, 0.2534], ["H", 1.0, 0.3333, 0.2534], ["O", 0.4432, 0.1155, 0.7949], ["O", 0.0278, 0.5071, 0.9589], ["La", 0.1275, 0.361, 0.7966], ["La", 0.0864, 0.4788, 0.7283], ["O", 0.3729, 0.2126, 0.849], ["La", 0.1801, 0.7241, 0.8695], ["O", 0.6618, 0.4093, 0.8215], ["Sc", 0.059, 0.8868, 0.789], ["O", 0.8551, 0.7758, 0.8095], ["O", 0.6372, 0.237, 0.881], ["O", 0.6025, 0.8918, 0.6739], ["La", 0.9334, 0.0473, 0.7326], ["O", 0.171, 0.8376, 0.6321], ["O", 0.507, 0.5952, 0.6256], ["O", 0.7265, 0.308, 0.7711], ["O", 0.206, 0.337, 0.9618], ["O", 0.6583, 0.552, 0.77], ["O", 0.207, 0.3637, 0.6291], ["O", 0.4476, 0.676, 0.909], ["La", 0.6599, 0.0579, 0.7779], ["O", 0.671, 0.0392, 0.835], ["O", 0.7447, 0.777, 0.9058], ["O", 0.5918, 0.6135, 0.8569], ["O", 0.3938, 0.8404, 0.8501], ["O", 0.8187, 0.6756, 0.9612], ["La", 0.1769, 0.0378, 0.6641], ["O", 0.8679, 0.3124, 0.6813], ["La", 0.7086, 0.2878, 0.7214], ["La", 0.4922, 0.0776, 0.8443], ["La", 0.6541, 0.1926, 0.9306], ["O", 0.8168, 0.1546, 0.9576], ["O", 0.049, 0.5073, 0.8945], ["O", 0.3273, 0.1077, 0.9084], ["La", 0.8737, 0.5319, 0.7928], ["O", 0.0452, 0.5222, 0.6304], ["O", 0.7678, 0.121, 0.7346], ["O", 0.9988, 0.0019, 0.6298], ["La", 0.7928, 0.8455, 0.6575], ["La", 0.7091, 0.6019, 0.7206], ["O", 0.2422, 0.9937, 0.7115], ["O", 0.1268, 0.1922, 0.8286], ["Sc", 0.3373, 0.0359, 0.7523], ["La", 0.8851, 0.0613, 0.8281], ["O", 0.89, 0.7367, 0.6865], ["La", 0.3364, 0.3535, 0.7326], ["La", 0.9639, 0.6398, 0.9304], ["O", 0.179, 0.8282, 0.7676], ["O", 0.8916, 0.961, 0.8682], ["La", 0.85, 0.9934, 0.9255], ["Sc", 0.2732, 0.1571, 0.8106], ["La", 0.845, 0.7205, 0.862], ["Sc", 0.2686, 0.2308, 0.9342], ["Sc", 0.5576, 0.3225, 0.783], ["Sc", 0.4758, 0.8248, 0.9365], ["La", 0.8633, 0.3843, 0.8612], ["La", 0.4488, 0.4117, 0.6583], ["La", 0.4951, 0.7768, 0.7164], ["O", 0.4877, 0.5531, 0.7014], ["La", 0.3186, 0.729, 0.7849], ["O", 0.349, 0.1829, 0.6323], ["La", 0.8555, 0.5174, 0.6583], ["O", 0.0561, 0.8193, 0.8907], ["O", 0.6366, 0.9786, 0.91], ["O", 0.7033, 0.8106, 0.7321], ["O", 0.1982, 0.6699, 0.6914], ["O", 0.9581, 0.0392, 0.6832], ["O", 0.4697, 0.9445, 0.6269], ["O", 0.4781, 0.2474, 0.7417], ["O", 0.4729, 0.9927, 0.9591], ["O", 0.1274, 0.8291, 0.9618], ["O", 0.29, 0.7999, 0.9175], ["La", 0.2708, 0.7138, 0.6471], ["O", 0.2508, 0.2693, 0.685], ["O", 0.6513, 0.8267, 0.9593], ["O", 0.8496, 0.0047, 0.7797], ["O", 0.3016, 0.5567, 0.8153], ["O", 0.6446, 0.4125, 0.6857], ["O", 0.7673, 0.5289, 0.8965], ["O", 0.1801, 0.0734, 0.7712], ["O", 0.8894, 0.522, 0.7271], ["O", 0.9272, 0.8097, 0.7526], ["O", 0.3052, 0.1265, 0.9638], ["Sc", 0.7511, 0.7907, 0.7749], ["O", 0.4082, 0.4061, 0.9161], ["La", 0.5789, 0.8175, 0.8714], ["La", 0.6398, 0.1092, 0.655], ["O", 0.931, 0.3048, 0.8228], ["O", 0.4565, 0.9353, 0.7503], ["O", 0.3752, 0.3467, 0.7883], ["O", 0.8207, 0.1301, 0.629], ["La", 0.5135, 0.5614, 0.8114], ["La", 0.5311, 0.3834, 0.8775], ["La", 0.0695, 0.7723, 0.7209], ["O", 0.0868, 0.1488, 0.9137], ["O", 0.5676, 0.7776, 0.7892], ["O", 0.3558, 0.6588, 0.963], ["O", 0.6872, 0.325, 0.6299], ["O", 0.8105, 0.6662, 0.629], ["La", 0.2112, 0.5027, 0.9287], ["O", 0.317, 0.5933, 0.7452], ["Sc", 0.2884, 0.9598, 0.9377], ["O", 0.6554, 0.3534, 0.9598], ["La", 0.0235, 0.2531, 0.659], ["La", 0.1472, 0.0607, 0.8735], ["La", 0.6112, 0.6099, 0.9344], ["O", 0.9686, 0.6024, 0.8402], ["O", 0.1037, 0.2894, 0.7425], ["O", 0.1631, 0.9513, 0.8267], ["O", 0.0745, 0.5288, 0.7751]]}, "definitions": "The barrier for holes is the channel's valence edge less the insulator's, and that for electrons is the insulator's conduction edge less the channel's. By our own rule, the glass's valence edge passes over one filled level for every 20 anions, which in oxides usually puts it 0.2 to 0.7 eV under the highest, and with nitrogen can put it further. Its conduction edge passes over up to as many empty levels that are spread over fewer than ten atoms.", "run_times": ["r²SCAN and HSE06 on the channel's crystal (4 atoms): 11 s on 16 vCPUs (Intel Xeon).", "melt, quench and vibrations of the glass with PET-MAD, 6 runs (100 atoms): 1,864 to 2,225 s each on 4 vCPUs (AMD EPYC).", "r²SCAN relaxation of the glass in the DFT code, 6 runs (100 atoms): 293 to 573 s each on 16 vCPUs (AMD EPYC, Intel Xeon).", "levels of the glass in the DFT code, once with HSE06 and twice with dielectric-dependent PBE0, 6 runs (100 atoms): 297 to 589 s each on 16 vCPUs (AMD EPYC, Intel Xeon).", "melt and quench of the insulator on the channel with PET-MAD, 10 runs (277 atoms): 613 to 1,543 s each on 16 vCPUs (AMD EPYC, Intel Xeon).", "r²SCAN relaxation of the stack in the DFT code, 10 runs (367 atoms): 450 to 1,700 s each on 16 vCPUs (AMD EPYC, Intel Xeon)."]}